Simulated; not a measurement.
{"formula": "Na3PaNp2Se6", "space_group": "C2/m", "property": "Bader charges", "method": {"name": "r²SCAN+rVV10, with Bader's analysis of the density", "program": "our DFT code", "known_error": "In our tests on over 100 crystals, our DFT code's and VASP's mean charges of an element differed by 0.01 e in the median, and by about 0.3 e at most, in perchlorates, where our DFT code's match a calculation with all the electrons."}, "notes": ["A Bader charge is not an oxidation state: in a salt it's usually smaller, and in an alloy it also counts how the atoms share the space.", "Our own script averages the atoms' charges, and gives any maximum of the density on a bond between two like atoms of a non-metal or metalloid to those atoms.", "Electrons between the atoms, as in an electride, count as an atom's unless the density has a maximum there.", "The values leave out spin–orbit coupling.", "The remaining notes are on the crystal's structure and ground state.", "Few compounds of Pa have been made, so a missing competing phase is likelier than usual.", "A partly filled 5f shell has several states in r²SCAN, and a calculation can end in one that is up to 0.1 eV per atom above the lowest, with another gap and another ranking of the magnetic orders.", "The ground state's moments on protactinium and neptunium are the spins alone, without the orbital moments that spin–orbit coupling brings. The real moments on protactinium and neptunium, and their order, may be quite different, or they may vanish.", "r²SCAN puts the filled 5f levels of protactinium and neptunium too high and the empty ones too low, which can close a gap, and then makes its magnetic order unreliable.", "r²SCAN+rVV10 can give a metal moments that are too large, or that the real one lacks, and can choose the wrong order."], "values": {"mean_charges_e": {"Na": 0.86, "Pa": 1.98, "Np": 1.71, "Se": -1.33}, "mean_basin_volumes_Å3": {"Na": 9.5, "Pa": 22.2, "Np": 22.4, "Se": 36.6}}, "structure": {"cell": {"a": 7.245, "b": 12.57, "c": 7.326, "beta": 109.19}, "sites": [["Na", "2a", 0, 0, 0], ["Na", "4g", 0, 0.3318, 0], ["Pa", "2d", 0, 0.5, 0.5], ["Np", "4h", 0, 0.1652, 0.5], ["Se", "4i", 0.2542, 0, 0.7418], ["Se", "8j", 0.2439, 0.335, 0.7407]], "relaxed_in": "r²SCAN+rVV10", "starting_structure": "a calculated one from the Alexandria database"}, "ground_state": {"method": "r²SCAN+rVV10", "program": "our DFT code", "energy_above_hull_meV_per_atom": 17, "magnetic_order": "ferromagnetic"}, "run_times": {"this_property": ["Our DFT code, r²SCAN+rVV10 single point with Bader charges (12 atoms, 288 k-points, spin-polarised): 4.5 min on 16 vCPUs (Intel Xeon)."]}}